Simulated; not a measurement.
{"formula": "FeGe", "space_group": "P6/mmm", "property": "surface energy and work function", "of": {"face": "(1 0 -1 1)", "terminations": ["2 Fe, with Ge at 0.99 Å beneath it as cut", "Ge, with FeGe at 0.50 Å beneath it as cut"]}, "method": {"name": "r²SCAN on a slab", "program": "dft", "known_error": "In our r²SCAN tests on four faces of Fe and Ni, work functions were 0.25 to 1.0 eV too low, and Fe's mean surface energy matched measurement; other magnets' are untested."}, "notes": ["The slab was started in the crystal's magnetic order, and no other was tried at the face.", "The surface stress is rough: in our test on one face of a metal, it went from 0.8 to 1.9 N/m with the mesh and the thickness.", "The moments are sizes, for each element's outermost atoms, however deep those lie. Each is within a sphere whose radius is about 0.4 of its atom's shortest bond, so a change in that bond at the face changes the value by that alone.", "The cut breaks 27.0 Fe–Ge (2.49 to 2.50 Å) and 6.7 Fe–Fe (2.49 Å) bonds per nm², for the two new faces together.", "The slab's two sides differ, so its energy and stress are their means, and any pair of numbers is in the order of the terminations.", "The slab is bare and stoichiometric. A learned potential (PET-OMat) chose its cut and starting positions, from which r²SCAN relaxed it, with its middle held. A reconstruction may have been missed, and no other thickness was tried.", "The remaining notes are on the crystal's structure and ground state.", "r²SCAN puts the magnetic metals Cr, Fe and Co too low in energy beside many of their compounds, so one that has been made can seem unstable, most of all where that element is among its competing phases.", "r²SCAN can give a metal moments that are too large, or that the real one lacks, and can choose the wrong order."], "caution": "The crystal's structure or ground state is in some doubt; see the notes after the results.", "structure": {"cell": {"a": 4.986, "c": 4.087}, "sites": [["Fe", "3f", 0.5, 0, 0], ["Ge", "1a", 0, 0, 0], ["Ge", "2d", "1/3", "2/3", 0.5]], "relaxed_in": "r²SCAN", "starting_structure": "a calculated one from the Materials Project", "slab": {"atoms": 48, "thickness_A": 11.9, "surface_cell": {"a": 4.99, "b": 11.89, "gamma": 90.0}}}, "values": {"mean_surface_energy_J_per_m2": 1.54, "work_function_eV": [4.01, 4.73], "mean_tensile_surface_stress_averaged_over_directions_N_per_m": 1.0, "outer_atoms_move_out_from_slab_middle_A": [{"Fe": -0.16}, {"Ge": 0.06}], "moment_within_spheres_of_topmost_atoms_μB": [{"Fe": 2.77}, {"Fe": 2.56}], "their_moment_within_spheres_in_the_crystal_μB": [{"Fe": 2.34}, {"Fe": 2.34}]}, "ground_state": {"method": "r²SCAN", "program": "dft", "energy_above_hull_meV_per_atom": 58, "magnetic_order": "antiferromagnetic", "kind_of_order_is_decided_in_this_method": false}, "notes_on_the_results": {"notes": ["Another cut of this face gives 1.51 J/m².", "The remaining notes are on the crystal's structure and ground state.", "The magnetic order is undecided, since the lowest states are too close to rank with confidence."]}, "run_times": {"this_property": ["The learned potential PET-OMat, first guess at the structure, which DFT may not use (12 atoms): 7 s on 4 vCPUs (AMD EPYC).", "The learned potential PET-OMat, screening and relaxations of candidate slabs, 3 runs (at most 96 atoms): from 54 s (1 face) to 2.1 min (12 faces) on 16 vCPUs, summing to 4.0 min.", "r²SCAN relaxation in a fixed cell, 6 runs (spin-polarised, cell with vacuum): from 31 s (24 atoms, 64 k-points, 4 steps) to 3.6 min (48 atoms, 32 k-points, 4 steps) on 16 vCPUs (AMD EPYC), summing to 11 min.", "r²SCAN single point, 10 runs (spin-polarised): from 12 s (12 atoms, 968 k-points) to 2.8 min (48 atoms, 55 k-points, cell with vacuum) on 16 vCPUs (AMD EPYC), summing to 13 min.", "Together these used 7.5 vCPU-hours.", "These runs were for 6 cuts of its faces together."]}}